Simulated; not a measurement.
{"material": "amorphous C₅₄Si₄₆ at 2.310 g/cm³", "nominal_atomic_percent": {"C": 54.0, "Si": 46.0}, "how_its_cells_were_made": "Learned potentials (NEPs) cooled 6 melts of about 100 atoms (starting temperature 3300 to 3600 K) at 7.2 to 7.8 K/ps, at the stated density. Of several coolings of each, the amorphous one of lowest energy was annealed by the learned potential PET-MAD. The amorphous ones were 6 from the NEP fitted to PBEsol. VASP, in r²SCAN+rVV10 without spin, then relaxed each glass's atoms at 0 K. Springs hindered gas molecules from forming while it was hot. The density is an input. So fast a quench leaves far more dangling bonds than a real film has, and the composition may really crystallise or unmix.", "cell": "Number 4 of 6. One cell's values scatter about the glass's.", "atoms_in_the_cell": {"C": 54, "Si": 46}, "structure": {"method": "A learned potential's quench, last relaxed in r²SCAN+rVV10 by our DFT code.", "cubic_cell_side_angstrom": 11.173, "positions_angstrom": {"C": [[3.78, 5.72, 4.46], [2.25, 6.28, 7.05], [1.31, 4.76, 0.94], [6.65, 2.1, 2.95], [5.38, 6.4, 7.01], [6.25, 4.09, 5.04], [9.74, 9.01, 6.38], [10.22, 3.28, 10.12], [6.58, 3.75, 8.3], [2.14, 10.47, 5.03], [8.56, 4.92, 0.98], [6.56, 10.7, 0.37], [4.19, 7.97, 0.84], [4.88, 8.96, 1.47], [10.38, 6.37, 8.61], [5.41, 8.62, 5.0], [4.47, 5.53, 9.95], [1.11, 1.84, 7.64], [9.27, 4.1, 3.98], [4.46, 1.31, 4.86], [0.15, 10.3, 9.03], [1.96, 0.61, 4.61], [3.79, 3.69, 6.9], [2.4, 5.48, 1.32], [8.23, 9.47, 9.14], [8.38, 5.96, 6.2], [10.44, 2.61, 1.96], [7.24, 1.36, 6.03], [7.73, 4.79, 8.92], [1.69, 4.52, 9.02], [1.41, 3.6, 4.88], [7.36, 6.42, 8.97], [9.15, 1.31, 8.08], [9.37, 0.55, 11.06], [4.07, 1.43, 1.62], [2.29, 7.98, 9.39], [10.24, 7.37, 9.51], [10.32, 1.76, 5.11], [4.82, 4.57, 2.02], [1.3, 2.19, 0.23], [3.16, 10.76, 7.7], [7.83, 1.6, 2.47], [6.07, 0.31, 8.39], [5.01, 8.65, 9.21], [6.65, 2.79, 11.11], [2.68, 7.73, 6.51], [3.61, 10.82, 10.61], [10.53, 4.13, 7.07], [10.86, 8.84, 5.9], [6.99, 6.36, 3.38], [5.28, 9.84, 5.64], [7.72, 7.78, 0.59], [3.83, 2.25, 9.56], [2.15, 3.28, 3.46]], "Si": [[5.5, 4.44, 6.82], [4.13, 5.97, 0.62], [7.2, 1.86, 7.96], [10.65, 3.75, 5.23], [5.48, 5.17, 3.71], [4.76, 10.9, 0.92], [2.71, 3.06, 8.24], [0.61, 5.43, 7.77], [5.36, 3.46, 9.77], [6.12, 2.23, 4.78], [1.04, 3.13, 1.9], [1.39, 0.07, 8.12], [5.51, 6.77, 8.95], [2.99, 1.45, 11.15], [8.4, 7.73, 10.0], [1.48, 8.98, 5.72], [2.81, 6.0, 8.96], [6.73, 8.19, 3.74], [4.27, 7.17, 5.61], [0.52, 8.57, 9.41], [8.33, 3.99, 10.58], [9.55, 4.19, 2.19], [3.14, 4.83, 2.92], [9.44, 2.09, 3.43], [10.56, 1.87, 0.2], [5.53, 2.82, 1.56], [7.87, 5.1, 4.75], [3.23, 1.63, 3.48], [3.4, 8.85, 8.02], [9.12, 5.24, 7.66], [0.81, 3.92, 10.52], [2.79, 4.75, 5.82], [6.49, 10.06, 9.61], [3.82, 10.99, 5.83], [4.26, 0.49, 8.99], [9.04, 1.25, 6.26], [7.74, 1.03, 0.55], [1.0, 1.85, 5.66], [7.7, 6.34, 1.61], [7.2, 6.96, 7.08], [6.61, 10.82, 6.6], [3.56, 8.89, 10.49], [6.81, 9.1, 1.42], [8.11, 9.13, 7.26], [9.53, 10.94, 9.41], [10.55, 2.64, 8.29]]}}, "density": {"method": "It's an input.", "g_per_cm3": 2.31}, "pressure": {"method": "The static pressure at that density, in r²SCAN+rVV10 by our DFT code.", "known_error": "It was within 1.5 GPa of VASP's in 19 films. It depends on the quench, and isn't a prediction of a deposited film's stress.", "caution": "Some of these results are doubtful; see the notes after them.", "gpa": -10.0, "notes_on_the_results": {"caution": ["At this density the quenched network is strongly stretched, so the values below aren't those of a film that is free of stress."]}}, "thermal_conductivity": {"method": "Calculated by the harmonic theory of Allen and Feldman, in r²SCAN+rVV10 without spin, by our plane-wave PAW DFT code. That relaxed the cell's atoms again at its volume, to 0.003 eV/Å, and found its force constants by perturbation theory, at 500 eV and the k-point (¼, ¼, ¼). They were interpolated to 4×4×4 wavevectors. The long-ranged forces of the Born charges are left out in this cell, where the filled and empty levels at that k-point, which may be a defect's, lie within 0.5 eV, and the levels there are smeared by 0.05 eV. A mode's diffusivity sums its couplings to the others by the heat flux, and we gave that sum's delta function a Gaussian's standard deviation of 1.7 meV, which is four spacings of the lower half of the modes. The modes have Bose–Einstein statistics, and the structure is frozen at every temperature. Anharmonicity, the long free paths of sound waves, any electrons' heat and a film's interfaces are left out.", "known_error": "It failed its check, and can read far too low. For 17 films of silicon nitride, silicon and carbon at room temperature, it gave a median 0.7 of the measured value, and 0.4 to 1.0 for eight in ten. It told them apart no better than one constant does. Hydrogenated silicon came out at a third of the measured value, and a bulk diamond-like carbon at under a tenth. Three carbon films read 0.8 to 1.5 at room temperature, and 0.4 to 0.9 at 100 K.", "cautions": ["Some of these results are doubtful; see the notes after them."], "at_300_k_w_per_m_k": 1.08, "along_x_y_and_z_at_300_k_w_per_m_k": [1.23, 0.995, 1.03], "by_temperature_w_per_m_k": {"100 K": 0.453, "150 K": 0.707, "200 K": 0.883, "250 K": 1.0, "300 K": 1.08, "400 K": 1.18, "500 K": 1.23, "600 K": 1.27}, "notes_on_the_results": {"cautions": ["In this cell, halving or doubling the Gaussian changes the value at 100 K by 20%."]}}, "notes_on_the_results": {"remarks": ["The cells that count have small voids, as 4% of their volume lies over 2.5 Å from any atom."]}, "run_times": ["r²SCAN+rVV10 relaxation, perturbation theory and Allen–Feldman sums in our DFT code (100 atoms): 515 s on 16 vCPUs (AMD EPYC)."]}